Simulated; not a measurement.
{"formula": "Pt2Cu2Au", "space_group": "Cmmm", "property": "relaxed structure and formation energy", "method": {"name": "r²SCAN", "program": "dft", "known_error": "On alloys and other crystals with few anions or none in our tests, it missed measured formation enthalpies by 0.05 eV per atom and volumes by 1.5% on average. Its competing phases and elements may have used any of our builds. Put on one zero, their energies agreed within 0.13 meV per atom in nine of ten, but about one magnetic run in fifty ended in another state."}, "notes": ["A learned potential took the relaxation's first steps, and DFT finished it. No distortion of lower symmetry was looked for, except any that an order of spins or orbitals brings, so the crystal may be unstable against one.", "The values with spin–orbit coupling rest on a further run, with no atom moved. All the others leave it out.", "The hull is built from a list of measured and predicted phases of these elements, in the same method. Most of those were relaxed by a learned potential and then loosely by DFT, which in a few left the potential's cell as it was.", "In our tests the cohesive energies of 22 transition metals missed by 0.4 eV per atom on average, and a compound carries its elements' errors in proportion.", "The states at the Fermi level are averaged over about 0.1 eV.", "The formation energy is relative to fcc Pt, fcc Cu and fcc Au.", "Our list of phases has no other structure of this formula, so none was compared."], "values": {"formation_energy_eV_per_atom": -0.044, "energy_above_hull_meV_per_atom": 103, "cohesive_energy_eV_per_atom": 4.56, "band_gap_eV": 0.0, "states_at_fermi_level_per_eV_per_atom": 0.59, "unenhanced_sommerfeld_coefficient_mJ_per_K2_per_mol_of_atoms": 1.39, "density_g_per_cm3": 16.31, "volume_Å3_per_atom": 14.55, "magnetic_order": "none", "formation_energy_with_spin_orbit_eV_per_atom": -0.041, "band_gap_with_spin_orbit_eV": 0.0, "states_at_fermi_level_with_spin_orbit_per_eV_per_atom": 0.65, "dimensions_of_bonding": 3, "is_polar": false, "nearest_neighbours_Å": {"Pt–Cu": 2.63, "Cu–Au": 2.71}, "neighbours": {"Pt": "4 Cu at 2.63 Å and 6 Pt (2 at 2.69, 2 at 2.74 and 2 at 2.76 Å)", "Cu": "4 Pt at 2.63 Å, 4 Au at 2.71 Å and 4 Cu (2 at 2.74 and 2 at 2.76 Å) [cuboctahedron]", "Au": "8 Cu at 2.71 Å and 4 Au (2 at 2.74 and 2 at 2.76 Å) [cuboctahedron]"}, "shortest_distances_of_other_pairs_Å": {"Pt–Au": 3.67}, "lowest_mixture_of_other_formulas": [{"formula": "PtCu", "space_group": "R-3m", "share_of_atoms": 0.8, "formation_energy_eV_per_atom": -0.184, "structure_is_from": "the Materials Project"}, {"formula": "Au", "share_of_atoms": 0.2}], "energy_above_that_mixture_meV_per_atom": 103}, "structure": {"cell": {"a": 2.735, "b": 19.29, "c": 2.757}, "sites": [["Pt", "4i", 0, 0.19, 0], ["Cu", "4j", 0, 0.4017, 0.5], ["Au", "2a", 0, 0, 0]], "relaxed_in": "r²SCAN", "before_relaxation": {"source": "a calculated one from the Alexandria database", "space_group": "Cmmm", "cell": {"a": 2.763, "b": 19.587, "c": 2.777}, "sites": [["Pt", "4i", 0, 0.1906, 0], ["Cu", "4j", 0, 0.4011, 0.5], ["Au", "2a", 0, 0, 0]]}}, "notes_on_the_results": {"notes": ["No lower state came from starting with parallel or opposed spins."]}, "run_times": {"relaxation_and_ground_state": ["The learned potential PET-MAD, first guess at the structure, which DFT may not use (5 atoms): 9 s on 4 vCPUs (AMD EPYC).", "r²SCAN single point, 11 runs: from 11 s (5 atoms, 112 k-points, spin-polarised) to 41 s (10 atoms, 320 k-points, spin-polarised, light settings) on 4 vCPUs (Intel Xeon), summing to 4.0 min.", "r²SCAN single point, 2 runs (10 atoms, spin-polarised, light settings): 19 s (400 k-points) and 27 s (320 k-points) on 16 vCPUs (Intel Xeon).", "r²SCAN relaxation (5 atoms, 504 k-points, 5 steps): 21 s on 4 vCPUs (Intel Xeon).", "r²SCAN relaxation (5 atoms, 1,440 k-points, 4 steps): 14 s on 16 vCPUs (Intel Xeon).", "r²SCAN single point with band energies (5 atoms, 630 k-points, bands at 529 k-points): 29 s on 4 vCPUs (Intel Xeon).", "r²SCAN single point with density of states (5 atoms, 432 k-points, 3,456-point k-mesh for the density of states): 22 s on 4 vCPUs (Intel Xeon).", "r²SCAN+SOC single point with density of states (5 atoms, 432 k-points, 3,456-point k-mesh for the density of states): 22 s on 16 vCPUs (AMD EPYC).", "Together these used 43 vCPU-minutes."]}}